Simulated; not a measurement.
{"formula": "LaSb", "space_group": "Fm-3m", "property": "band gap", "method": {"name": "HSE06, without phonons or spin–orbit coupling, but for the values that name the coupling", "program": "dft", "known_error": "In our tests HSE06 closed several narrow gaps, of up to 0.3 eV, and an optical one of 0.75 eV. A zero can also be false where the real crystal has a lower symmetry."}, "structure": {"cell": {"a": 6.532}, "sites": [["La", "4a", 0, 0, 0], ["Sb", "4b", 0.5, 0.5, 0.5]], "relaxed_in": "r²SCAN+rVV10", "starting_structure": "a measured one from the Crystallography Open Database"}, "values": {"band_gap_eV": 0.0, "band_gap_with_spin_orbit_eV": 0.0}, "measured": ["Measured: band gap 0 eV (NaCl type, a metal, no gap)."], "ground_state": {"method": "r²SCAN+rVV10", "program": "dft", "energy_above_hull_meV_per_atom": 0, "band_gap_eV": 0.0, "band_gap_with_spin_orbit_eV": 0.0, "magnetic_order": "none"}, "notes_on_the_results": {"notes": ["The valence and conduction bands overlap, by at least 0.34 eV.", "When HSE06 is made self-consistent with spin–orbit coupling, any gap is still under 0.05 eV.", "The remaining notes are on the crystal's structure and ground state.", "Spin–orbit coupling takes the ground state's density of states at the Fermi level from 0.07 to 0.10 per eV per atom."]}, "run_times": {"this_property": ["HSE06 single point (2 atoms, 6×6×6 k-mesh): 17 s on 16 vCPUs (Intel Xeon).", "HSE06+SOC single point (2 atoms, 6×6×6 k-mesh): 23 s on 16 vCPUs (AMD EPYC).", "Together these used 11 vCPU-minutes."]}}